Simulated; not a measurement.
{"formula": "Rh5Ir", "space_group": "Cmmm", "property": "relaxed structure and formation energy", "method": {"name": "r²SCAN", "program": "dft", "known_error": "On alloys and other crystals with few anions or none in our tests, it missed measured formation enthalpies by 0.05 eV per atom and volumes by 1.5% on average. Its competing phases and elements may have used any of our builds. Put on one zero, their energies agreed within 0.13 meV per atom in nine of ten, but about one magnetic run in fifty ended in another state."}, "notes": ["A learned potential took the relaxation's first steps, and DFT finished it. No distortion of lower symmetry was looked for, except any that an order of spins or orbitals brings, so the crystal may be unstable against one.", "The values with spin–orbit coupling rest on a further run, with no atom moved. All the others leave it out.", "The hull is built from a list of measured and predicted phases of these elements, in the same method. Most of those were relaxed by a learned potential and then loosely by DFT, which in a few left the potential's cell as it was.", "In our tests the cohesive energies of 22 transition metals missed by 0.4 eV per atom on average, and a compound carries its elements' errors in proportion.", "The states at the Fermi level are averaged over about 0.1 eV.", "A label such as Rh1 counts that element's sites, in the structure's order.", "The formation energy is relative to fcc Rh and fcc Ir.", "Our list of phases has no other structure of this formula, so none was compared."], "values": {"formation_energy_eV_per_atom": -0.011, "energy_above_hull_meV_per_atom": 4, "cohesive_energy_eV_per_atom": 5.73, "band_gap_eV": 0.0, "states_at_fermi_level_per_eV_per_atom": 1.12, "unenhanced_sommerfeld_coefficient_mJ_per_K2_per_mol_of_atoms": 2.65, "density_g_per_cm3": 14.18, "volume_Å3_per_atom": 13.79, "magnetic_order": "none", "formation_energy_with_spin_orbit_eV_per_atom": -0.019, "band_gap_with_spin_orbit_eV": 0.0, "states_at_fermi_level_with_spin_orbit_per_eV_per_atom": 1.12, "dimensions_of_bonding": 3, "is_polar": false, "nearest_neighbours_Å": {"Rh–Ir": 2.68, "Rh–Rh": 2.68}, "neighbours": {"Rh1": "8 Rh (4 at 2.68 and 4 at 2.69 Å) and 4 Ir at 2.69 Å [cuboctahedron]", "Rh2": "10 Rh (8 at 2.69 and 2 at 2.71 Å) and 2 Ir at 2.69 Å [cuboctahedron]", "Rh3": "2 Ir at 2.68 Å and 10 Rh at 2.68 to 2.72 Å [cuboctahedron]", "Ir": "12 Rh (4 at 2.68 and 8 at 2.69 Å) [cuboctahedron]"}, "shortest_distances_of_other_pairs_Å": {"Ir–Ir": 3.81}, "lowest_mixture_of_other_formulas": [{"formula": "Rh4Ir", "space_group": "I4/m", "share_of_atoms": 0.833, "formation_energy_eV_per_atom": -0.018, "structure_is_from": "Alexandria"}, {"formula": "Rh", "share_of_atoms": 0.167}], "energy_above_that_mixture_meV_per_atom": 4}, "structure": {"cell": {"a": 3.807, "b": 11.42, "c": 3.808}, "sites": [["Rh", "2a", 0, 0, 0], ["Rh", "4i", 0, 0.3334, 0], ["Rh", "4j", 0, 0.1648, 0.5], ["Ir", "2c", 0.5, 0, 0.5]], "relaxed_in": "r²SCAN", "before_relaxation": {"source": "a calculated one from the Alexandria database", "space_group": "Cmmm", "cell": {"a": 3.846, "b": 11.534, "c": 3.848}, "sites": [["Rh", "2a", 0, 0, 0], ["Rh", "4i", 0, 0.3337, 0], ["Rh", "4j", 0, 0.1649, 0.5], ["Ir", "2c", 0.5, 0, 0.5]]}}, "notes_on_the_results": {"notes": ["The relaxed crystal is itself among the listed phases, one from Alexandria.", "No lower state came from starting with parallel or opposed spins."]}, "run_times": {"relaxation_and_ground_state": ["The learned potential PET-MAD, first guess at the structure, which DFT may not use (6 atoms): 10 s on 4 vCPUs (AMD EPYC).", "r²SCAN single point, 21 runs: from 11 s (6 atoms, 120 k-points, spin-polarised) to 34 s (12 atoms, 200 k-points, spin-polarised, light settings) on 4 vCPUs (Intel Xeon), summing to 6.8 min.", "r²SCAN relaxation (6 atoms, 480 k-points, 5 steps): 26 s on 4 vCPUs (Intel Xeon).", "r²SCAN single point with band energies (6 atoms, 540 k-points, bands at 375 k-points): 25 s on 4 vCPUs (Intel Xeon).", "r²SCAN single point with density of states (6 atoms, 288 k-points, 2,304-point k-mesh for the density of states): 21 s on 4 vCPUs (Intel Xeon).", "r²SCAN+SOC single point with density of states (6 atoms, 288 k-points, 2,304-point k-mesh for the density of states): 28 s on 16 vCPUs (Intel Xeon).", "Together these used 40 vCPU-minutes."]}}